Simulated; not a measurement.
{"property": "core-level binding energies and their shifts (XPS)", "surface": "bare Cu(111)", "species": "Ti(OiPr)4 (tetraisopropoxotitanium), adsorbed whole. 3 of its O are each bonded to 1 Cu of the surface.", "structure_from": "r²SCAN+rVV10 in our DFT code relaxed it, after a search with a learned potential. It's the lowest structure found in which the adsorbate stays whole, and its reactions, which may lead lower, weren't searched for. In that functional it lies at -1.86 eV from the clean slab and the free adsorbate.", "series": ["Core levels after adsorption of compounds of Ti on bare Cu(111), changing the ligands", "Core levels after adsorption of the compounds M(OiPr)4 on bare Cu(111), changing the central atom M", "Core levels after adsorption of Ti(OiPr)4 on the close-packed faces of bare metals, changing the metal", "Core levels after adsorption of Ti(OiPr)4 on the metals, nitrides and oxides that meet in selective deposition, changing the surface"], "slab": "The slab was cut from the bulk crystal, with 4 atomic layers. The lowest 2 are held at the bulk's places. Its pattern was then repeated in a wider cell. Here its cell has 108 Cu, Ti, 12 C, 4 O and 28 H in all, on 1.48 nm², which makes 0.67 of the added species per nm².", "definition": "A binding energy is the energy that takes one electron out of that atom's core shell, with the other electrons relaxed and the nuclei held, as in the main line of an X-ray photoelectron spectrum (XPS). It counts from the Fermi level. For a shift from a gas, the clean face's work function is added. A shift is this line less the other, so that a positive one is a higher binding energy. Its initial-state part is the change in the depth of the shell's Kohn–Sham level without a hole, and its final-state part is the rest, which is negative where the hole is better screened. Satellites, multiplets and vibrations are left out.", "method": "Plane-wave PAW DFT in VASP 6.6.1, in r²SCAN, RPBE and PBEsol, all on that one structure, with a cutoff of 450 eV, real-space projectors, Gaussian smearing of 0.15 eV, a shifted 3×3 mesh, and the Coulomb kernel cut off across the vacuum. The PAW files are Cu, Ti_sv, C, O and H. Each energy is the difference of two self-consistent total energies, with and without the hole (ΔSCF). The hole is spherical and has no spin, and the rest of the core is frozen. The runs have no spin. The electron goes to the Fermi level. Our own classical correction, for a charge and its mirror image with the calculated dipole, takes out the repulsion of the hole's periodic images. Charges are Bader's, from critic2, and count the hole's own. They're only a rough guide to a shift, since a hole makes its atom's basin swell, and the border between two atoms of one element moves easily. So a species' gain of Bader electrons overstates what the hole draws from the slab, most of all where its atom is bonded to the surface. A bond here is a distance within about 0.4 Å of the sum of two covalent radii.", "scale": "The calculation gives only differences, so each functional is made to match one measured line of each element, which no shift depends on: Ti 2p3/2 at 453.8 eV from the Fermi level in titanium (as given by the X-Ray Data Booklet); O 1s at 539.9 eV in H2O gas (as given by Ozaki et al., 2016); C 1s at 290.84 eV in CH4 gas (as given by Wang and Chong, 2025); Cu 2p3/2 at 932.7 eV from the Fermi level in copper (as given by the X-Ray Data Booklet).", "known_errors": "Our lab check was on faces of metals, clean and with atoms or small molecules. r²SCAN missed 19 measured shifts of the substrate's own top atoms by 0.07 eV on average, or 20% of their mean size (RPBE by 0.06 eV and PBEsol by 0.06 eV), and by 0.1 at most, and had the right sign in 15 of the 15 of 0.2 eV or more. It missed 34 binding energies by 0.20 eV on average, or 0.05% (RPBE by 0.26 eV and PBEsol by 0.27 eV), and by 0.7 at most. In a change of those from one species or surface to another it missed by 0.29 eV, or 23% of the changes' mean size. That met our own marks. It had no case like this one, with such a species on this sort of substrate, so these values' errors may be larger. A transition metal's own line in a compound is less sure: r²SCAN missed 6 measured shifts of Ti, Cr, Fe and Co between gases by 0.45 eV on average, or 18% (HSE06 by 0.30 eV). The scale of Ti is set in a metallic crystal, and carries over to other materials less well. On such scales r²SCAN's binding energies of gases were off from measurements by -0.1 to +0.1 eV for Sn, -1.2 to -0.3 eV for Ti, -1.1 to -0.3 eV for Cr, +0.3 to +0.4 eV for Fe and +0.2 to +0.9 eV for Co (at most 0.3%), and no other element was tested. A distance between such a line and another element's has that error too, and shifts between like compounds should be surer. On the molecules by which we chose the PAW files, r²SCAN's shifts differed on average from those of all-electron PySCF, whose whole core relaxes, by 0.09 eV for Ti (3%; 3 molecules; 0.10 eV in the final-state part alone), 0.03 eV for O (2%; 8 molecules; 0.05 eV in the final-state part alone), 0.05 eV for C (1%; 10 molecules; 0.03 eV in the final-state part alone) and 0.09 eV for Cu (16%; 3 molecules; 0.10 eV in the final-state part alone). In tests on Al, Cu or Ru, a line moved by 0.02 eV on average and 0.07 at most with the holes twice as far apart, at the same coverage (6 holes, in PBEsol); by 0.01 eV on average and 0.02 at most with a finer k-mesh (6 holes, in PBEsol); by 0.04 eV on average and 0.14 at most with a cutoff of 600 eV and exact projectors (6 holes, in r²SCAN). At the top of a tall species the holes' distance moved one by 0.11 eV. No thicker slab of a metal was tested. No shift of a surface species from a free molecule was checked against measurements, and such a one also has the error of the face's vacuum level. The lines are for this coverage, and include the field of the species in the other cells. In three PBEsol tests outside metals, a quarter of the coverage moved a line by 0.14 to 0.37 eV, or 14 to 27% of the species' change to the vacuum level. A line also depends on its structure: bonds 0.02 Å shorter moved one molecule's Hf 4f by 0.22 eV.", "substrate": {"about": "Its own lines are of a hole in a supercell of 64 atoms of the bulk crystal, at the slab's calculated lattice. The scales' crystals have lattices of their own, so even a pure metal's line can differ a little from the one that sets its scale.", "binding_energy_eV": {"Cu 2p3/2": {"r²SCAN": 932.8, "RPBE": 932.81, "PBEsol": 932.81}}, "clean_face's_work_function_eV": {"r²SCAN": 4.85, "RPBE": 4.61, "PBEsol": 4.92}, "work_function_with_the_species_in_r²SCAN_eV": 3.05}, "lines": [{"line": "Ti 2p3/2", "atom": "Ti1", "which_is": "Ti in Ti(OiPr)4, bonded to 4 O", "atoms_like_it_with_itself": 1, "bond_lengths_ang": {"O": [1.77, 1.83, 1.84, 1.84]}, "height_over_the_clean_face's_outermost_heavy_atom_ang": 2.9, "doubt": "So cases with and without spin compare poorly.", "binding_energy_eV": {"RPBE": 456.25, "PBEsol": 456.22}, "shifts": [{"from": "free Ti(OiPr)4's Ti bonded to 4 O", "eV": {"RPBE": -1.14, "PBEsol": -0.84}, "initial-state_part_in_r²SCAN_eV": 2.18, "final-state_part_in_r²SCAN_eV": -3.24}], "in_r²SCAN": {"bader_charge_without_and_with_the_hole_e": [2.21, 1.87], "species'_gain_of_bader_electrons_with_the_hole": 1.08, "correction_for_the_hole's_images_already_included_eV": 0.0}}, {"line": "O 1s", "atom": "O2", "which_is": "O in Ti(OiPr)4, bonded to C and Ti, and to Cu of the surface", "atoms_like_it_with_itself": 3, "bond_lengths_ang": {"C": [1.44], "Ti": [1.84], "surface Cu": [2.22]}, "height_over_the_clean_face's_outermost_heavy_atom_ang": 2.3, "binding_energy_eV": {"r²SCAN": 531.67, "RPBE": 531.6, "PBEsol": 531.69}, "shifts": [{"from": "free Ti(OiPr)4's O bonded to C and Ti", "eV": {"r²SCAN": 0.19, "RPBE": 0.03, "PBEsol": 0.18}, "initial-state_part_in_r²SCAN_eV": 2.28, "final-state_part_in_r²SCAN_eV": -2.09}], "in_r²SCAN": {"bader_charge_without_and_with_the_hole_e": [-1.16, -0.73], "species'_gain_of_bader_electrons_with_the_hole": 0.51, "correction_for_the_hole's_images_already_included_eV": -0.02}}, {"line": "C 1s", "atom": "C3", "which_is": "C in Ti(OiPr)4, bonded to H, O and 2 C", "atoms_like_it_with_itself": 3, "bond_lengths_ang": {"H": [1.11], "O": [1.44], "C": [1.51, 1.51]}, "height_over_the_clean_face's_outermost_heavy_atom_ang": 2.9, "binding_energy_eV": {"r²SCAN": 286.45, "RPBE": 286.39, "PBEsol": 286.36}, "shifts": [{"from": "free Ti(OiPr)4's C bonded to H, O and 2 C", "eV": {"r²SCAN": -0.45, "RPBE": -0.62, "PBEsol": -0.5}, "initial-state_part_in_r²SCAN_eV": 1.59, "final-state_part_in_r²SCAN_eV": -2.04}], "in_r²SCAN": {"bader_charge_without_and_with_the_hole_e": [0.5, -0.57], "species'_gain_of_bader_electrons_with_the_hole": 0.46, "correction_for_the_hole's_images_already_included_eV": -0.03}}, {"line": "C 1s", "atom": "C4", "which_is": "C in Ti(OiPr)4, bonded to H, O and 2 C", "atoms_like_it_with_itself": 1, "bond_lengths_ang": {"H": [1.1], "O": [1.42], "C": [1.52, 1.52]}, "height_over_the_clean_face's_outermost_heavy_atom_ang": 6.1, "doubt": "With a hole in every cell the work function is under 2 eV, so the species probably draws too many electrons. In one such test, putting the holes twice as far apart cut those by 30%, and the line by 0.11 eV. The hole draws much of an electron from the slab, although it lies over 4 Å above the surface. That state may be weak in a spectrum, whose main line would then lie higher.", "binding_energy_eV": {"r²SCAN": 287.95, "RPBE": 287.89, "PBEsol": 287.88}, "shifts": [{"from": "free Ti(OiPr)4's C bonded to H, O and 2 C", "eV": {"RPBE": 0.87, "PBEsol": 1.02}, "initial-state_part_in_r²SCAN_eV": 2.26, "final-state_part_in_r²SCAN_eV": -1.2}], "in_r²SCAN": {"bader_charge_without_and_with_the_hole_e": [0.53, -0.55], "species'_gain_of_bader_electrons_with_the_hole": 0.65, "correction_for_the_hole's_images_already_included_eV": -0.19}}, {"line": "O 1s", "atom": "O5", "which_is": "O in Ti(OiPr)4, bonded to C and Ti", "atoms_like_it_with_itself": 1, "bond_lengths_ang": {"C": [1.42], "Ti": [1.77]}, "height_over_the_clean_face's_outermost_heavy_atom_ang": 4.7, "doubt": "With a hole in every cell the work function is under 2 eV, so the species probably draws too many electrons. In one such test, putting the holes twice as far apart cut those by 30%, and the line by 0.11 eV. The hole draws much of an electron from the slab, although it lies over 4 Å above the surface. That state may be weak in a spectrum, whose main line would then lie higher.", "binding_energy_eV": {"r²SCAN": 532.37, "RPBE": 532.25, "PBEsol": 532.37}, "shifts": [{"from": "free Ti(OiPr)4's O bonded to C and Ti", "eV": {"r²SCAN": 0.89, "RPBE": 0.69, "PBEsol": 0.86}, "initial-state_part_in_r²SCAN_eV": 2.58, "final-state_part_in_r²SCAN_eV": -1.69}], "in_r²SCAN": {"bader_charge_without_and_with_the_hole_e": [-1.15, -0.71], "species'_gain_of_bader_electrons_with_the_hole": 0.65, "correction_for_the_hole's_images_already_included_eV": -0.11}}, {"line": "C 1s", "atom": "C6", "which_is": "C in Ti(OiPr)4, bonded to 3 H and C", "atoms_like_it_with_itself": 6, "bond_lengths_ang": {"H": [1.09, 1.09, 1.09], "C": [1.51]}, "height_over_the_clean_face's_outermost_heavy_atom_ang": 3.7, "doubt": "With a hole in every cell the work function is under 2 eV, so the species probably draws too many electrons. In one such test, putting the holes twice as far apart cut those by 30%, and the line by 0.11 eV.", "binding_energy_eV": {"r²SCAN": 285.28, "RPBE": 285.31, "PBEsol": 285.16}, "shifts": [{"from": "free Ti(OiPr)4's C bonded to 3 H and C", "eV": {"r²SCAN": -0.02, "RPBE": -0.18, "PBEsol": -0.08}, "initial-state_part_in_r²SCAN_eV": 1.54, "final-state_part_in_r²SCAN_eV": -1.56}], "in_r²SCAN": {"bader_charge_without_and_with_the_hole_e": [0.0, -1.13], "species'_gain_of_bader_electrons_with_the_hole": 0.38, "range_of_the_like_atoms'_initial-state_shifts_from_this_one_eV": [-0.07, 0.04], "correction_for_the_hole's_images_already_included_eV": -0.07}}, {"line": "C 1s", "atom": "C7", "which_is": "C in Ti(OiPr)4, bonded to 3 H and C", "atoms_like_it_with_itself": 2, "bond_lengths_ang": {"H": [1.09, 1.09, 1.09], "C": [1.52]}, "height_over_the_clean_face's_outermost_heavy_atom_ang": 6.8, "doubt": "With a hole in every cell the work function is under 2 eV, so the species probably draws too many electrons. In one such test, putting the holes twice as far apart cut those by 30%, and the line by 0.11 eV. The hole draws much of an electron from the slab, although it lies over 4 Å above the surface. That state may be weak in a spectrum, whose main line would then lie higher.", "binding_energy_eV": {"r²SCAN": 286.48, "RPBE": 286.34, "PBEsol": 286.32}, "shifts": [{"from": "free Ti(OiPr)4's C bonded to 3 H and C", "eV": {"r²SCAN": 1.18, "RPBE": 0.85, "PBEsol": 1.08}, "initial-state_part_in_r²SCAN_eV": 2.07, "final-state_part_in_r²SCAN_eV": -0.89}], "in_r²SCAN": {"bader_charge_without_and_with_the_hole_e": [0.0, -1.18], "species'_gain_of_bader_electrons_with_the_hole": 0.69, "correction_for_the_hole's_images_already_included_eV": -0.06}}, {"line": "Cu 2p3/2", "atom": "Cu8", "which_is": "surface Cu bonded to 9 Cu, and to O of the species", "atoms_like_it_with_itself": 3, "bond_lengths_ang": {"Cu": "2.53 to 2.57", "species O": [2.22]}, "height_over_the_clean_face's_outermost_heavy_atom_ang": 0.1, "binding_energy_eV": {"r²SCAN": 932.55, "RPBE": 932.54, "PBEsol": 932.53}, "shifts": [{"from": "the substrate's own line", "eV": {"r²SCAN": -0.25, "RPBE": -0.27, "PBEsol": -0.28}, "initial-state_part_in_r²SCAN_eV": -0.32, "final-state_part_in_r²SCAN_eV": 0.07}], "in_r²SCAN": {"bader_charge_without_and_with_the_hole_e": [0.11, 0.6], "correction_for_the_hole's_images_already_included_eV": 0.0}}], "agreement_of_the_functionals": {"shifts_whose_sign_they_agree_on": 6, "shifts_whose_sign_they_disagree_on": 0, "other_shifts_within_0.1_eV_of_zero_in_one_or_more": 2, "their_mean_span": "0.19 eV, or 30% of the shifts' mean size"}, "clean_face's_top_atoms'_binding_energies_in_r²SCAN_eV": ["Cu bonded to 9 Cu, 0.0 Å deep: 932.48", "Cu bonded to 12 Cu, 2.0 Å deep: 932.77"], "structure": {"about": "In Å, with z along the outward normal. The atoms with lines are numbered, and the rest of the species and the slab's nearest atoms follow.", "cell_ang": [[13.081, 0.0, 0.0], [-6.541, 11.329, 0.0], [0.0, 0.0, 24.0]], "atoms": ["Ti1 0.00 0.00 0.00", "O2 1.73 0.12 -0.61", "C3 -1.87 2.39 -0.02", "C4 0.26 0.09 3.17", "O5 0.03 0.00 1.77", "C6 -1.09 3.40 0.78", "C7 -0.93 0.73 3.85", "Cu8 1.49 0.02 -2.82", "C 0.04 -3.47 0.63", "C -1.16 -2.80 -0.01", "C -2.32 -2.55 0.93", "O -0.76 -1.55 -0.62", "H 0.83 -3.61 -0.12", "H 0.43 -2.86 1.45", "H -0.24 -4.45 1.01", "H -1.51 -3.43 -0.84", "H -2.02 -1.90 1.75", "H -3.15 -2.08 0.38", "H -2.68 -3.50 1.34", "C 2.75 1.92 0.66", "C 2.95 0.58 -0.01", "C 3.50 -0.50 0.90", "H 2.35 2.64 -0.07", "H 2.05 1.84 1.49", "H 3.70 2.31 1.03", "H 3.66 0.71 -0.85", "H 3.61 -1.44 0.35", "H 4.48 -0.21 1.29", "H 2.82 -0.67 1.75", "C 0.57 -1.28 3.74", "H 0.79 -1.20 4.81", "H -0.29 -1.94 3.62", "H 1.43 -1.73 3.25", "H 1.14 0.74 3.30", "H -1.82 0.10 3.72", "H -1.15 1.71 3.44", "H -0.74 0.83 4.92", "C -2.97 1.66 0.73", "O -0.96 1.44 -0.61", "H -1.76 4.16 1.20", "H -0.35 3.90 0.15", "H -0.56 2.91 1.61", "H -2.33 2.92 -0.88", "H -3.69 2.38 1.12", "H -3.49 0.98 0.05", "H -2.56 1.09 1.56", "Cu 3.67 1.29 -2.97", "Cu 3.60 -8.78 -2.97", "Cu -0.73 -1.28 -2.82", "Cu -0.74 1.29 -2.82", "Cu 5.81 7.52 -2.97", "Cu 3.66 -1.27 -2.95", "Cu 0.73 -1.23 -4.90", "Cu 2.90 0.02 -4.95", "Cu 0.72 1.27 -4.90", "Cu 1.48 -2.54 -2.95", "Cu 1.47 2.57 -2.95", "Cu 3.60 8.81 -2.96", "Cu 5.82 -7.50 -2.96", "Cu 3.63 6.30 -2.93", "Cu 3.63 -6.27 -2.93", "Cu -7.26 0.01 -2.93", "Cu 1.46 -5.03 -2.92", "Cu -2.95 0.01 -2.94", "Cu 3.64 3.80 -2.92", "Cu -5.10 1.27 -2.92", "Cu 5.82 2.53 -2.92", "Cu 1.45 -7.53 -2.92", "Cu -1.44 0.02 -4.90"]}, "run_times": ["the ground state of a slab in VASP, in PBEsol and then RPBE and then r²SCAN (153 atoms): 7,103 s on 16 vCPUs (AMD EPYC).", "a core hole of a slab in VASP, in PBEsol and then RPBE and then r²SCAN, 8 runs (153 atoms): 6,394 to 11,511 s each on 16 vCPUs (AMD EPYC, Intel Xeon)."]}